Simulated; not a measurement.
{"material": "amorphous Y₀.₈Si₀.₂O₁.₆ on InGaSb₂", "family": "amorphous insulators on silicon, germanium and other cubic channels", "design": {"channel": "InGaSb2", "host": "Y", "guest": "Si", "share": 0.2, "nitrogen": 0}, "what": "one periodic stack of amorphous Y₀.₈Si₀.₂O₁.₆ and InGaSb₂(001), with two interfaces", "formula": "Ga24In24Y52O116Sb40Si13", "method": "A stack is periodic, with two abrupt interfaces on InGaSb₂(001), and has no native oxide, interlayer, hydrogen or fixed charge. Both of the channel's faces end in Ga and In. The insulator has just enough extra anions to take the electrons of the faces' cut bonds. The channel is an unstrained, ordered cell of eight atoms, and not a random alloy. The insulator was melted and quenched between the faces by the learned potential PET-MAD, with every mass set to 25 u, under restraints that keep the channel whole, its back bonds free of anions, the anions apart and the film unpolarised. Then r²SCAN relaxed it for up to about eight steps at one k-point, with the channel's inner planes held, and lined up the two sides by the potentials at their atoms. The insulator's edges are medians over 6 cells of the glass alone, which PET-MAD quenched and r²SCAN relaxed. They are from PBE0 with 1/ε∞ of exact exchange, in one snapshot of PET-MAD's zero-point and 300 K vibrations. The channel's edges are HSE06's at r²SCAN's lattice, with the valence edge raised as spin–orbit coupling raises r²SCAN's. The code is our DFT code, but for the channel's lattice and spin–orbit shift and the glass's ε∞, which are VASP's.", "check_against_measurements": {"summary": "This method failed its check, against internal photoemission from one group on 12 channels and photoemission from seven groups on silicon. Between channels, a change in the insulator's conduction edge over the channel's valence edge was 0.68 eV off (root mean square), where 0.5 was allowed and predicting no change gives 0.70. A change of insulator was 0.69 eV off for electrons, against 0.64, and 0.87 for holes, against 0.92. Without silica, both were about twice as far off as predicting no change. Against internal photoemission, the conduction edges of insulators other than silica lay 0.5 eV too low on silicon, on average, and 0.5 eV too high on germanium. Barriers for holes were 0.7 eV too high on average, and Al₂O₃'s and HfO₂'s on silicon 0.9 to 2.3 eV too high. Nine of the alloy channels weren't compared, SiGe among them. The channel's gap, which the barrier for electrons subtracts, is unchecked, as are the density, the permittivity and the bonds.", "properties": {}}, "caveats": ["The potential feels no long-range field, and it sets where the ions near the interface end up, and so the interface's dipole. Melting eight pairs again in r²SCAN moved their mean barriers by up to 0.7 eV, and the standard errors leave that out.", "A stack has a gap if r²SCAN gives it over 0.3 eV at its one k-point. The others are averaged in, and the mean is unsound if they are the majority.", "By our own rule, a cell is partly crystallised if its cations' strongest Bragg peak is over half a perfect crystal's. Glassy ones have 0.15 to 0.4 of it, and some lie between.", "The hybrid's gaps of these glasses can miss those of real films by about 2 eV either way. Silica's is 9.9 eV against a measured 8.9 (Afanas'ev and Stesmans, 2000)."], "caution": "Some of these results are doubtful; see the notes after them.", "this_stack": {"electron_barrier_ev": 3.335, "hole_barrier_ev": 2.815, "r2scan_gap_at_one_k_point_ev": 0.97}, "mean_of_all_stacks": {"electron_barrier_ev": 3.152, "hole_barrier_ev": 2.999, "percent_with_a_gap": 100.0}, "partly_crystallised": false, "strongest_bragg_peak_of_the_cations": 0.154, "mean_atom_of_the_channel_faces": {"bonds_to_insulator_anions": 2.125, "bonds_to_insulator_cations": 0.0, "bonds_along_the_face": 0.0, "share_with_under_four_bonds": 0.0}, "largest_force_left_ev_angstrom": 0.086, "quench_ps": 13.8, "structure_from_learned_potential": {"lattice_angstrom": [[12.697, 0.0, 0.0], [0.0, 12.697, 0.0], [0.0, 0.0, 34.287]], "sites_fractional": [["Ga", 0.0599, 0.0188, 0.4682], ["In", 0.2227, 0.2555, 0.465], ["Ga", 0.9701, 0.5364, 0.465], ["In", 0.1896, 0.6823, 0.4796], ["Ga", 0.5022, 0.0522, 0.466], ["In", 0.8129, 0.3121, 0.4497], ["Ga", 0.504, 0.5181, 0.4533], ["In", 0.692, 0.7326, 0.4558], ["Sb", 0.1032, 0.3974, 0.4207], ["Sb", 0.3711, 0.1437, 0.4172], ["Sb", 0.1305, 0.8623, 0.4216], ["Sb", 0.3646, 0.6374, 0.4192], ["Sb", 0.6199, 0.3763, 0.4133], ["Sb", 0.9038, 0.1234, 0.4213], ["Sb", 0.5942, 0.8971, 0.4179], ["Sb", 0.8653, 0.6449, 0.4129], ["Ga", 0.0063, 0.2551, 0.3719], ["In", 0.2517, 0.9978, 0.3719], ["Ga", 0.0036, 0.7573, 0.3706], ["In", 0.2493, 0.4995, 0.3713], ["Ga", 0.4992, 0.2498, 0.3694], ["In", 0.7531, 0.0035, 0.3736], ["Ga", 0.4938, 0.7546, 0.372], ["In", 0.7511, 0.5028, 0.3678], ["Sb", 0.1164, 0.125, 0.324], ["Sb", 0.3836, 0.375, 0.324], ["Sb", 0.1164, 0.625, 0.324], ["Sb", 0.3836, 0.875, 0.324], ["Sb", 0.6164, 0.125, 0.324], ["Sb", 0.8836, 0.375, 0.324], ["Sb", 0.6164, 0.625, 0.324], ["Sb", 0.8836, 0.875, 0.324], ["Ga", 0.0, 0.0, 0.2777], ["In", 0.25, 0.25, 0.2777], ["Ga", 0.0, 0.5, 0.2777], ["In", 0.25, 0.75, 0.2777], ["Ga", 0.5, 0.0, 0.2777], ["In", 0.75, 0.25, 0.2777], ["Ga", 0.5, 0.5, 0.2777], ["In", 0.75, 0.75, 0.2777], ["Sb", 0.1164, 0.375, 0.2315], ["Sb", 0.3836, 0.125, 0.2315], ["Sb", 0.1164, 0.875, 0.2315], ["Sb", 0.3836, 0.625, 0.2315], ["Sb", 0.6164, 0.375, 0.2315], ["Sb", 0.8836, 0.125, 0.2315], ["Sb", 0.6164, 0.875, 0.2315], ["Sb", 0.8836, 0.625, 0.2315], ["Ga", 0.0, 0.25, 0.1852], ["In", 0.25, 0.0, 0.1852], ["Ga", 0.0, 0.75, 0.1852], ["In", 0.25, 0.5, 0.1852], ["Ga", 0.5, 0.25, 0.1852], ["In", 0.75, 0.0, 0.1852], ["Ga", 0.5, 0.75, 0.1852], ["In", 0.75, 0.5, 0.1852], ["Sb", 0.1164, 0.125, 0.1389], ["Sb", 0.3836, 0.375, 0.1389], ["Sb", 0.1164, 0.625, 0.1389], ["Sb", 0.3836, 0.875, 0.1389], ["Sb", 0.6164, 0.125, 0.1389], ["Sb", 0.8836, 0.375, 0.1389], ["Sb", 0.6164, 0.625, 0.1389], ["Sb", 0.8836, 0.875, 0.1389], ["Ga", 0.0092, 0.9909, 0.092], ["In", 0.2539, 0.248, 0.0918], ["Ga", 0.9999, 0.4988, 0.0935], ["In", 0.2571, 0.7469, 0.0915], ["Ga", 0.5003, 0.9979, 0.0928], ["In", 0.7422, 0.2565, 0.0938], ["Ga", 0.4946, 0.499, 0.0926], ["In", 0.7505, 0.7502, 0.0916], ["Sb", 0.1156, 0.3725, 0.0474], ["Sb", 0.3945, 0.1252, 0.0438], ["Sb", 0.1369, 0.8799, 0.0415], ["Sb", 0.4042, 0.6362, 0.0466], ["Sb", 0.5985, 0.361, 0.0451], ["Sb", 0.8744, 0.1176, 0.0538], ["Sb", 0.6057, 0.8658, 0.045], ["Sb", 0.8931, 0.6272, 0.0464], ["Ga", 0.9605, 0.2589, 0.0102], ["In", 0.2742, 0.0117, 0.9907], ["Ga", 0.0459, 0.7219, 0.0018], ["In", 0.2417, 0.5327, 0.0108], ["Ga", 0.5225, 0.2139, 0.9888], ["In", 0.7185, 0.0238, 0.0076], ["Ga", 0.5389, 0.7422, 0.9836], ["In", 0.7572, 0.4768, 0.0129], ["O", 0.6412, 0.8789, 0.8576], ["Y", 0.5588, 0.5758, 0.5393], ["O", 0.22, 0.499, 0.5952], ["O", 0.0878, 0.8905, 0.6287], ["O", 0.8123, 0.2426, 0.9106], ["O", 0.9828, 0.1383, 0.6575], ["Y", 0.8299, 0.3709, 0.5448], ["O", 0.8964, 0.7791, 0.8195], ["O", 0.4909, 0.2705, 0.9397], ["O", 0.8225, 0.0753, 0.7334], ["Y", 0.3438, 0.557, 0.8205], ["O", 0.9719, 0.7864, 0.9631], ["O", 0.2759, 0.2502, 0.7507], ["Si", 0.7483, 0.944, 0.6531], ["Si", 0.2354, 0.9621, 0.7366], ["Y", 0.899, 0.0761, 0.6007], ["O", 0.8739, 0.4543, 0.8696], ["Y", 0.1359, 0.5099, 0.6645], ["Y", 0.89, 0.3793, 0.9327], ["Y", 0.3182, 0.4158, 0.7353], ["O", 0.2427, 0.8343, 0.9177], ["O", 0.4265, 0.0301, 0.5881], ["Si", 0.8967, 0.1289, 0.7692], ["Si", 0.6571, 0.5682, 0.9398], ["O", 0.5412, 0.7233, 0.7415], ["Y", 0.1034, 0.3092, 0.7675], ["Y", 0.3722, 0.5685, 0.6208], ["O", 0.3281, 0.498, 0.6774], ["Y", 0.5861, 0.9587, 0.9149], ["Y", 0.3906, 0.7576, 0.7681], ["O", 0.4854, 0.6712, 0.6513], ["Y", 0.8426, 0.6471, 0.8625], ["O", 0.2624, 0.0395, 0.8572], ["Y", 0.5431, 0.9985, 0.8175], ["Si", 0.6954, 0.046, 0.7324], ["Y", 0.6428, 0.2005, 0.9054], ["O", 0.6915, 0.6315, 0.8373], ["Y", 0.5863, 0.1276, 0.6145], ["O", 0.6383, 0.2815, 0.8536], ["O", 0.6917, 0.856, 0.6267], ["O", 0.6272, 0.1485, 0.7238], ["O", 0.0608, 0.6757, 0.8876], ["Si", 0.3858, 0.9648, 0.5486], ["Si", 0.0497, 0.6823, 0.7174], ["O", 0.2722, 0.2964, 0.9075], ["O", 0.4787, 0.1328, 0.7842], ["O", 0.2887, 0.9581, 0.645], ["O", 0.3864, 0.634, 0.5527], ["Y", 0.2064, 0.7986, 0.6629], ["Y", 0.1316, 0.057, 0.6454], ["O", 0.4689, 0.4625, 0.5846], ["O", 0.6289, 0.0207, 0.5621], ["O", 0.4769, 0.6756, 0.823], ["Y", 0.6905, 0.7977, 0.7351], ["Y", 0.1669, 0.2891, 0.9564], ["Y", 0.6518, 0.3418, 0.7137], ["O", 0.2585, 0.7159, 0.8143], ["O", 0.2796, 0.4494, 0.9603], ["O", 0.237, 0.1276, 0.9519], ["Y", 0.5715, 0.7145, 0.8719], ["O", 0.5483, 0.552, 0.9153], ["O", 0.4046, 0.7483, 0.9621], ["O", 0.8732, 0.9173, 0.6586], ["O", 0.0713, 0.0681, 0.5825], ["Si", 0.3556, 0.0554, 0.628], ["O", 0.672, 0.3665, 0.7834], ["O", 0.1693, 0.6479, 0.7084], ["O", 0.4769, 0.3367, 0.7344], ["O", 0.144, 0.2021, 0.8182], ["Y", 0.6217, 0.3912, 0.6108], ["Si", 0.3654, 0.8398, 0.9322], ["O", 0.0569, 0.4159, 0.9404], ["O", 0.1373, 0.1265, 0.4902], ["Y", 0.3155, 0.4516, 0.5404], ["O", 0.1971, 0.5447, 0.5128], ["O", 0.3675, 0.2416, 0.8413], ["O", 0.8409, 0.9494, 0.558], ["Y", 0.2236, 0.3405, 0.8488], ["O", 0.9918, 0.7606, 0.57], ["Y", 0.2926, 0.8691, 0.8496], ["O", 0.73, 0.4658, 0.9501], ["O", 0.3935, 0.9582, 0.9495], ["Y", 0.918, 0.8014, 0.5157], ["O", 0.0918, 0.6561, 0.6311], ["Si", 0.9795, 0.4604, 0.8399], ["O", 0.6042, 0.2417, 0.5689], ["Y", 0.9529, 0.7537, 0.6345], ["O", 0.5133, 0.0808, 0.8792], ["O", 0.4139, 0.901, 0.805], ["Y", 0.3036, 0.126, 0.7953], ["Y", 0.7318, 0.1112, 0.5272], ["O", 0.8502, 0.5992, 0.6322], ["Y", 0.6498, 0.6765, 0.6336], ["O", 0.6207, 0.8162, 0.9466], ["O", 0.825, 0.1628, 0.8053], ["O", 0.0875, 0.448, 0.8639], ["O", 0.1342, 0.9889, 0.7075], ["O", 0.269, 0.2888, 0.5234], ["Si", 0.8907, 0.7481, 0.7735], ["O", 0.2143, 0.7561, 0.5394], ["O", 0.4336, 0.9992, 0.5082], ["O", 0.9489, 0.5027, 0.5709], ["O", 0.2921, 0.7354, 0.6095], ["O", 0.1093, 0.374, 0.7076], ["Y", 0.0951, 0.6014, 0.5652], ["O", 0.9661, 0.2154, 0.7455], ["O", 0.6355, 0.6969, 0.5716], ["O", 0.9725, 0.5913, 0.703], ["Si", 0.8966, 0.4883, 0.6146], ["O", 0.1366, 0.6283, 0.9785], ["O", 0.6906, 0.9533, 0.697], ["Y", 0.8145, 0.9326, 0.8529], ["O", 0.8012, 0.6649, 0.7614], ["Y", 0.4467, 0.1677, 0.7187], ["Y", 0.7975, 0.557, 0.7023], ["Y", 0.7864, 0.3206, 0.8247], ["Y", 0.8006, 0.7955, 0.9517], ["O", 0.4617, 0.4477, 0.4992], ["O", 0.4801, 0.4543, 0.8241], ["O", 0.6626, 0.9728, 0.7696], ["Y", 0.0878, 0.0342, 0.8311], ["O", 0.8612, 0.8531, 0.7491], ["O", 0.0296, 0.9269, 0.5084], ["O", 0.7525, 0.7983, 0.5059], ["O", 0.2751, 0.8429, 0.7259], ["O", 0.9684, 0.0079, 0.8812], ["Y", 0.9633, 0.9536, 0.7144], ["O", 0.6289, 0.6227, 0.9826], ["Y", 0.5027, 0.5788, 0.7032], ["O", 0.0163, 0.7169, 0.7629], ["O", 0.6674, 0.4418, 0.5445], ["Y", 0.0522, 0.835, 0.908], ["O", 0.4448, 0.1034, 0.6563], ["O", 0.8492, 0.1972, 0.5634], ["Y", 0.4052, 0.4259, 0.9187], ["O", 0.407, 0.8398, 0.5557], ["O", 0.8937, 0.4269, 0.4853], ["O", 0.9863, 0.4331, 0.6422], ["O", 0.5945, 0.1457, 0.4858], ["O", 0.6333, 0.5115, 0.6576], ["Y", 0.0895, 0.7069, 0.8241], ["O", 0.9686, 0.578, 0.8224], ["O", 0.4369, 0.8365, 0.8918], ["O", 0.8676, 0.3615, 0.9964], ["O", 0.2942, 0.5036, 0.8795], ["Y", 0.3504, 0.1397, 0.8982], ["O", 0.9987, 0.2097, 0.9606], ["O", 0.0176, 0.6504, 0.4959], ["Y", 0.5185, 0.2964, 0.8082], ["Y", 0.6858, 0.8647, 0.5613], ["O", 0.3959, 0.5692, 0.7566], ["O", 0.6021, 0.271, 0.6543], ["O", 0.8167, 0.3803, 0.7029], ["O", 0.6181, 0.1114, 0.9687], ["O", 0.7393, 0.7165, 0.6858], ["O", 0.6424, 0.52, 0.7328], ["O", 0.863, 0.8131, 0.894], ["O", 0.1966, 0.9778, 0.782], ["O", 0.9709, 0.0295, 0.7815], ["O", 0.2277, 0.4346, 0.7932], ["O", 0.8128, 0.9662, 0.9629], ["O", 0.9635, 0.3692, 0.8077], ["O", 0.0304, 0.7939, 0.6943], ["O", 0.7353, 0.0452, 0.8934], ["Y", 0.5957, 0.5531, 0.793], ["Si", 0.3264, 0.7421, 0.5639], ["Y", 0.1985, 0.1489, 0.5519], ["O", 0.3297, 0.0464, 0.7321], ["Y", 0.1488, 0.5435, 0.9175], ["Y", 0.1119, 0.8971, 0.565], ["O", 0.2594, 0.9875, 0.5494], ["O", 0.7365, 0.6497, 0.9167], ["O", 0.5963, 0.6133, 0.4772], ["O", 0.7437, 0.2749, 0.5021], ["Y", 0.9572, 0.2999, 0.6847], ["O", 0.2652, 0.1426, 0.6151], ["Y", 0.5776, 0.3111, 0.513], ["O", 0.7409, 0.0606, 0.6345], ["O", 0.8021, 0.4033, 0.6083], ["O", 0.1135, 0.8644, 0.8482], ["Y", 0.8863, 0.0939, 0.9272]]}, "structure_after_r2scan": {"lattice_angstrom": [[12.697, 0.0, 0.0], [0.0, 12.697, 0.0], [0.0, 0.0, 34.287]], "sites_fractional": [["Ga", 0.0571, 0.0143, 0.4685], ["In", 0.2187, 0.2506, 0.4644], ["Ga", 0.9755, 0.5315, 0.4622], ["In", 0.1941, 0.6798, 0.4782], ["Ga", 0.4991, 0.0558, 0.4652], ["In", 0.8106, 0.3152, 0.4481], ["Ga", 0.5109, 0.5236, 0.4524], ["In", 0.6969, 0.7391, 0.4566], ["Sb", 0.1062, 0.3954, 0.4192], ["Sb", 0.3683, 0.1447, 0.4162], ["Sb", 0.1301, 0.8599, 0.4216], ["Sb", 0.368, 0.6403, 0.4194], ["Sb", 0.6199, 0.3786, 0.4119], ["Sb", 0.9032, 0.1258, 0.4217], ["Sb", 0.5956, 0.8997, 0.4177], ["Sb", 0.8653, 0.646, 0.4128], ["Ga", 0.0056, 0.2544, 0.3714], ["In", 0.25, 0.9958, 0.372], ["Ga", 0.0031, 0.7581, 0.3706], ["In", 0.2532, 0.5025, 0.3712], ["Ga", 0.4992, 0.2502, 0.3689], ["In", 0.7549, 0.0048, 0.3737], ["Ga", 0.496, 0.7565, 0.3716], ["In", 0.7522, 0.5048, 0.3673], ["Sb", 0.1164, 0.125, 0.324], ["Sb", 0.3836, 0.375, 0.324], ["Sb", 0.1164, 0.625, 0.324], ["Sb", 0.3836, 0.875, 0.324], ["Sb", 0.6164, 0.125, 0.324], ["Sb", 0.8836, 0.375, 0.324], ["Sb", 0.6164, 0.625, 0.324], ["Sb", 0.8836, 0.875, 0.324], ["Ga", 0.0, 0.0, 0.2777], ["In", 0.25, 0.25, 0.2777], ["Ga", 0.0, 0.5, 0.2777], ["In", 0.25, 0.75, 0.2777], ["Ga", 0.5, 0.0, 0.2777], ["In", 0.75, 0.25, 0.2777], ["Ga", 0.5, 0.5, 0.2777], ["In", 0.75, 0.75, 0.2777], ["Sb", 0.1164, 0.375, 0.2315], ["Sb", 0.3836, 0.125, 0.2315], ["Sb", 0.1164, 0.875, 0.2315], ["Sb", 0.3836, 0.625, 0.2315], ["Sb", 0.6164, 0.375, 0.2315], ["Sb", 0.8836, 0.125, 0.2315], ["Sb", 0.6164, 0.875, 0.2315], ["Sb", 0.8836, 0.625, 0.2315], ["Ga", 0.0, 0.25, 0.1852], ["In", 0.25, 0.0, 0.1852], ["Ga", 0.0, 0.75, 0.1852], ["In", 0.25, 0.5, 0.1852], ["Ga", 0.5, 0.25, 0.1852], ["In", 0.75, 0.0, 0.1852], ["Ga", 0.5, 0.75, 0.1852], ["In", 0.75, 0.5, 0.1852], ["Sb", 0.1164, 0.125, 0.1389], ["Sb", 0.3836, 0.375, 0.1389], ["Sb", 0.1164, 0.625, 0.1389], ["Sb", 0.3836, 0.875, 0.1389], ["Sb", 0.6164, 0.125, 0.1389], ["Sb", 0.8836, 0.375, 0.1389], ["Sb", 0.6164, 0.625, 0.1389], ["Sb", 0.8836, 0.875, 0.1389], ["Ga", 0.0109, 0.9881, 0.0918], ["In", 0.2561, 0.2455, 0.0912], ["Ga", 0.001, 0.4964, 0.0935], ["In", 0.2592, 0.746, 0.0909], ["Ga", 0.5032, 0.9951, 0.0929], ["In", 0.7455, 0.2521, 0.0933], ["Ga", 0.4975, 0.4955, 0.0923], ["In", 0.7542, 0.7472, 0.0914], ["Sb", 0.1129, 0.3657, 0.0467], ["Sb", 0.3959, 0.1195, 0.0429], ["Sb", 0.1349, 0.8731, 0.0398], ["Sb", 0.4023, 0.6278, 0.0455], ["Sb", 0.5987, 0.3542, 0.0439], ["Sb", 0.8749, 0.1102, 0.0529], ["Sb", 0.6067, 0.8615, 0.0459], ["Sb", 0.8924, 0.6199, 0.0448], ["Ga", 0.9599, 0.2498, 0.0085], ["In", 0.2756, 0.0018, 0.9902], ["Ga", 0.0469, 0.7105, 0.0003], ["In", 0.2398, 0.5215, 0.0093], ["Ga", 0.5254, 0.2038, 0.9875], ["In", 0.7224, 0.0129, 0.006], ["Ga", 0.538, 0.7309, 0.9857], ["In", 0.7579, 0.4686, 0.0111], ["O", 0.6408, 0.8618, 0.8573], ["Y", 0.5647, 0.578, 0.5394], ["O", 0.2278, 0.4894, 0.5935], ["O", 0.09, 0.8833, 0.6272], ["O", 0.8112, 0.2314, 0.9037], ["O", 0.9875, 0.1356, 0.6527], ["Y", 0.8359, 0.3688, 0.5438], ["O", 0.8926, 0.7629, 0.8192], ["O", 0.4917, 0.2574, 0.938], ["O", 0.8252, 0.0643, 0.7328], ["Y", 0.35, 0.5403, 0.8186], ["O", 0.9736, 0.7712, 0.9607], ["O", 0.2779, 0.2337, 0.7479], ["Si", 0.7476, 0.9431, 0.6554], ["Si", 0.2378, 0.9463, 0.7347], ["Y", 0.902, 0.0653, 0.5999], ["O", 0.8772, 0.441, 0.8687], ["Y", 0.1394, 0.5019, 0.6643], ["Y", 0.8906, 0.3638, 0.9313], ["Y", 0.3191, 0.3996, 0.7332], ["O", 0.2432, 0.8165, 0.9151], ["O", 0.4346, 0.0289, 0.5861], ["Si", 0.9035, 0.1185, 0.7668], ["Si", 0.6552, 0.5583, 0.9386], ["O", 0.5404, 0.7104, 0.7387], ["Y", 0.1047, 0.297, 0.7658], ["Y", 0.3735, 0.5586, 0.619], ["O", 0.3302, 0.4856, 0.6755], ["Y", 0.5809, 0.9392, 0.9139], ["Y", 0.3914, 0.7424, 0.7665], ["O", 0.4683, 0.6696, 0.6532], ["Y", 0.8457, 0.6325, 0.8629], ["O", 0.261, 0.0245, 0.8555], ["Y", 0.5421, 0.9866, 0.8177], ["Si", 0.6982, 0.0368, 0.7345], ["Y", 0.6405, 0.1814, 0.9038], ["O", 0.6964, 0.6133, 0.8363], ["Y", 0.5957, 0.1264, 0.6157], ["O", 0.6369, 0.2436, 0.8486], ["O", 0.6787, 0.8642, 0.6291], ["O", 0.6301, 0.1399, 0.726], ["O", 0.0574, 0.6605, 0.8851], ["Si", 0.393, 0.9608, 0.5475], ["Si", 0.0451, 0.6681, 0.7156], ["O", 0.2709, 0.2828, 0.9062], ["O", 0.4763, 0.1159, 0.7831], ["O", 0.2938, 0.9492, 0.6413], ["O", 0.3933, 0.6305, 0.5517], ["Y", 0.2053, 0.7857, 0.6612], ["Y", 0.1356, 0.0487, 0.6444], ["O", 0.4739, 0.4552, 0.5821], ["O", 0.659, 0.0202, 0.5651], ["O", 0.4826, 0.6578, 0.8199], ["Y", 0.6886, 0.7878, 0.7354], ["Y", 0.1658, 0.2789, 0.955], ["Y", 0.6586, 0.3264, 0.7156], ["O", 0.2617, 0.699, 0.8137], ["O", 0.2787, 0.4368, 0.959], ["O", 0.2354, 0.1167, 0.9512], ["Y", 0.5737, 0.6958, 0.8691], ["O", 0.5476, 0.5377, 0.9137], ["O", 0.406, 0.7367, 0.9614], ["O", 0.8702, 0.9094, 0.6609], ["O", 0.0757, 0.0593, 0.5813], ["Si", 0.3611, 0.0485, 0.6262], ["O", 0.6783, 0.3579, 0.7849], ["O", 0.1668, 0.638, 0.7081], ["O", 0.4796, 0.3213, 0.7351], ["O", 0.1454, 0.1881, 0.8162], ["Y", 0.6304, 0.3932, 0.6107], ["Si", 0.3645, 0.825, 0.9309], ["O", 0.0567, 0.4051, 0.9378], ["O", 0.1351, 0.1224, 0.49], ["Y", 0.3205, 0.4473, 0.5382], ["O", 0.2044, 0.5424, 0.5115], ["O", 0.3675, 0.227, 0.8399], ["O", 0.8689, 0.8898, 0.5753], ["Y", 0.2247, 0.3264, 0.8473], ["O", 0.0201, 0.7455, 0.5668], ["Y", 0.2929, 0.8535, 0.8481], ["O", 0.7327, 0.4584, 0.9479], ["O", 0.3892, 0.9453, 0.9474], ["Y", 0.9266, 0.7872, 0.5173], ["O", 0.0952, 0.6482, 0.6312], ["Si", 0.9803, 0.4472, 0.8381], ["O", 0.6148, 0.2371, 0.5676], ["Y", 0.9542, 0.7587, 0.6278], ["O", 0.5095, 0.0636, 0.8792], ["O", 0.4166, 0.8845, 0.8041], ["Y", 0.3024, 0.1114, 0.7936], ["Y", 0.7201, 0.1274, 0.5255], ["O", 0.8642, 0.5955, 0.6312], ["Y", 0.6292, 0.6909, 0.6355], ["O", 0.6241, 0.8125, 0.9522], ["O", 0.8357, 0.1513, 0.804], ["O", 0.0905, 0.4383, 0.8611], ["O", 0.137, 0.971, 0.7051], ["O", 0.2711, 0.2846, 0.5216], ["Si", 0.8874, 0.7332, 0.7732], ["O", 0.2274, 0.7583, 0.5337], ["O", 0.4515, 0.9868, 0.5081], ["O", 0.9564, 0.4974, 0.5689], ["O", 0.2854, 0.7255, 0.6056], ["O", 0.1148, 0.3649, 0.7067], ["Y", 0.1056, 0.593, 0.5655], ["O", 0.9683, 0.2064, 0.7422], ["O", 0.6376, 0.6983, 0.573], ["O", 0.9717, 0.5716, 0.7042], ["Si", 0.9063, 0.4844, 0.6132], ["O", 0.1375, 0.6175, 0.9764], ["O", 0.6876, 0.9469, 0.6989], ["Y", 0.8115, 0.9151, 0.8519], ["O", 0.797, 0.6521, 0.7596], ["Y", 0.4467, 0.1537, 0.7184], ["Y", 0.7955, 0.5507, 0.6974], ["Y", 0.7887, 0.3011, 0.8279], ["Y", 0.8024, 0.7861, 0.9514], ["O", 0.4659, 0.4533, 0.4977], ["O", 0.4862, 0.4387, 0.8229], ["O", 0.6673, 0.9644, 0.7721], ["Y", 0.0884, 0.019, 0.8292], ["O", 0.8586, 0.8409, 0.7502], ["O", 0.0254, 0.9227, 0.5088], ["O", 0.7616, 0.8053, 0.506], ["O", 0.2783, 0.828, 0.7239], ["O", 0.9665, 0.9934, 0.8784], ["Y", 0.9652, 0.9343, 0.715], ["O", 0.6255, 0.6097, 0.9815], ["Y", 0.5002, 0.5667, 0.7021], ["O", 0.0132, 0.7057, 0.7614], ["O", 0.6727, 0.4447, 0.5453], ["Y", 0.0498, 0.8204, 0.9055], ["O", 0.4496, 0.0967, 0.6551], ["O", 0.8557, 0.1861, 0.5591], ["Y", 0.4051, 0.4121, 0.9181], ["O", 0.4122, 0.8372, 0.5577], ["O", 0.8977, 0.4238, 0.4835], ["O", 0.9958, 0.424, 0.6394], ["O", 0.5819, 0.1578, 0.4856], ["O", 0.6306, 0.522, 0.6523], ["Y", 0.0914, 0.6899, 0.8219], ["O", 0.9666, 0.5638, 0.8198], ["O", 0.4393, 0.8204, 0.8911], ["O", 0.8647, 0.3501, 0.9945], ["O", 0.297, 0.4881, 0.8778], ["Y", 0.3481, 0.125, 0.8971], ["O", 0.993, 0.203, 0.9575], ["O", 0.0244, 0.6455, 0.4921], ["Y", 0.5186, 0.2804, 0.8058], ["Y", 0.7012, 0.8591, 0.5637], ["O", 0.3946, 0.5538, 0.7545], ["O", 0.6086, 0.2702, 0.6538], ["O", 0.8165, 0.3724, 0.6982], ["O", 0.6211, 0.1019, 0.9679], ["O", 0.7334, 0.7113, 0.6848], ["O", 0.6423, 0.5017, 0.7291], ["O", 0.864, 0.7998, 0.8934], ["O", 0.1992, 0.9614, 0.7802], ["O", 0.9802, 0.0197, 0.7772], ["O", 0.2326, 0.4177, 0.7914], ["O", 0.8222, 0.9562, 0.9626], ["O", 0.9655, 0.3534, 0.8069], ["O", 0.0242, 0.778, 0.6917], ["O", 0.7329, 0.0276, 0.8936], ["Y", 0.6068, 0.5322, 0.7912], ["Si", 0.3312, 0.7383, 0.5617], ["Y", 0.2008, 0.1454, 0.5517], ["O", 0.3309, 0.0316, 0.7301], ["Y", 0.1499, 0.5316, 0.9153], ["Y", 0.1207, 0.8917, 0.5633], ["O", 0.2674, 0.9871, 0.5458], ["O", 0.7292, 0.6442, 0.9152], ["O", 0.6029, 0.6171, 0.4775], ["O", 0.7394, 0.2862, 0.5006], ["Y", 0.9597, 0.2935, 0.6821], ["O", 0.2697, 0.1358, 0.6141], ["Y", 0.5748, 0.3205, 0.5144], ["O", 0.7484, 0.0617, 0.6382], ["O", 0.81, 0.4003, 0.6072], ["O", 0.1136, 0.8481, 0.8456], ["Y", 0.8855, 0.0819, 0.9241]]}, "definitions": "The barrier for holes is the channel's valence edge less the insulator's, and that for electrons is the insulator's conduction edge less the channel's. By our own rule, the glass's valence edge passes over one filled level for every 20 anions, which in oxides usually puts it 0.2 to 0.7 eV under the highest, and with nitrogen can put it further. Its conduction edge passes over up to as many empty levels that are spread over fewer than ten atoms.", "notes_on_the_results": {"caveats": ["The channel has next to no gap in this calculation, and any that the real one has would lower the barrier for electrons."]}, "run_times": ["r²SCAN and HSE06 on the channel's crystal in our DFT code (8 atoms): 296 s on 16 vCPUs (Intel Xeon).", "melt, quench and vibrations of the glass with PET-MAD, 6 runs (104 atoms): 2,905 to 3,006 s each on 4 vCPUs (AMD EPYC).", "r²SCAN relaxation of the glass in our DFT code, 6 runs (104 atoms): 149 to 583 s each on 16 vCPUs (AMD EPYC, Intel Xeon).", "levels of the glass in our DFT code, once with HSE06 and twice with dielectric-dependent PBE0, 6 runs (104 atoms): 224 to 432 s each on 16 vCPUs (AMD EPYC, Intel Xeon).", "melt and quench of the insulator on the channel with PET-MAD, 10 runs (269 atoms): 813 to 1,860 s each on 16 vCPUs (AMD EPYC).", "r²SCAN relaxation of the stack in our DFT code, 10 runs (269 atoms): 345 to 575 s each on 16 vCPUs (AMD EPYC, Intel Xeon)."]}